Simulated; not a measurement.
{"series": "Loss of NEtMe from Ge(NEtMe)Z3 as a radical, in the gas", "what_changes": "the ligand Z, which stays", "about": "These values are gathered from the members' own records, and the series may have further members that aren't given here. A pair of members is compared in the methods that have both. The methods disagree on it if two put it in opposite orders, each by more than any stated margin, and it's otherwise too close to tell if one is within that margin. Signs are counted likewise. A percentage is null where the mean size is within the margin. Agreement between methods doesn't show that they're right.", "quantities": [{"quantity": "the reaction's enthalpy at 298 K, in kJ/mol", "methods_and_checks": ["Single points, in Gaussian bases, on PBE0-D3(BJ) structures, with shared vibrational and spin–orbit terms. CCSD(T) is in a triple-zeta basis, with MP2's correction to quadruple zeta. A member may never have been made. The check that follows covers only the members that are marked as within it. On 36 measured main-group bond enthalpies (nearly all to H, halogens or alkyls, and none of them to Ga or In), ωB97M-V is off by a mean of 10 kJ/mol (3.1%), and passes the marks that were set beforehand."], "members": [{"member": "GeH3(NEtMe) (Z = H)", "ωB97M-V": 288.6, "PBE0-D3(BJ)": 278.5, "r²SCAN-D4": 263.5, "ωB97M(2)": 301.0, "CCSD(T)": 299.7}, {"member": "GeMe3(NEtMe) (Z = Me)", "ωB97M-V": 311.4, "PBE0-D3(BJ)": 297.3, "r²SCAN-D4": 282.7, "ωB97M(2)": 321.9, "CCSD(T)": 322.5}, {"member": "GeCl3(NEtMe) (Z = Cl)", "ωB97M-V": 296.1, "PBE0-D3(BJ)": 283.1, "r²SCAN-D4": 266.4, "ωB97M(2)": 312.9, "CCSD(T)": 314.9}, {"member": "Ge(NEtMe)4 (Z = NEtMe, ethylmethylamido)", "ωB97M-V": 313.3, "PBE0-D3(BJ)": 289.8, "r²SCAN-D4": 262.3, "ωB97M(2)": 317.9}], "agreement": {"margin": 4.0, "all methods": {"on_each_member's_sign": {"agree": 4, "disagree": 0}, "on_each_pair's_order": {"agree": 2, "disagree": 1, "too_close_to_tell": 3}}, "PBE0-D3(BJ) against ωB97M-V": {"on_each_member's_sign": {"agree": 4, "disagree": 0}, "on_each_pair's_order": {"agree": 5, "disagree": 0, "too_close_to_tell": 1}, "mean_difference": -15.2, "mean_absolute_difference_as_percent_of_the_mean_size": 5.0, "mean_absolute_difference_in_changes_between_members_as_percent_of_their_mean_size": 46.2}, "r²SCAN-D4 against ωB97M-V": {"on_each_member's_sign": {"agree": 4, "disagree": 0}, "on_each_pair's_order": {"agree": 2, "disagree": 1, "too_close_to_tell": 3}, "mean_difference": -33.6, "mean_absolute_difference_as_percent_of_the_mean_size": 11.1, "mean_absolute_difference_in_changes_between_members_as_percent_of_their_mean_size": 88.0}, "ωB97M(2) against ωB97M-V": {"on_each_member's_sign": {"agree": 4, "disagree": 0}, "on_each_pair's_order": {"agree": 5, "disagree": 0, "too_close_to_tell": 1}, "mean_difference": 11.1, "mean_absolute_difference_as_percent_of_the_mean_size": 3.7, "mean_absolute_difference_in_changes_between_members_as_percent_of_their_mean_size": 43.1}, "CCSD(T) against ωB97M-V": {"on_each_member's_sign": {"agree": 3, "disagree": 0}, "on_each_pair's_order": {"agree": 3, "disagree": 0}, "mean_difference": 13.7, "mean_absolute_difference_as_percent_of_the_mean_size": 4.6, "mean_absolute_difference_in_changes_between_members_as_percent_of_their_mean_size": 33.8}}}, {"quantity": "the length of the bond that breaks, in Å", "methods_and_checks": ["Relaxed in PBE0-D3(BJ), in the DFT code. On 33 measured gas-phase bond lengths, PBE0-D3(BJ) is off by a mean of 0.009 Å (0.5%), and passes the marks that were set beforehand."], "members": [{"member": "GeH3(NEtMe) (Z = H)", "PBE0-D3(BJ)": 1.836}, {"member": "GeMe3(NEtMe) (Z = Me)", "PBE0-D3(BJ)": 1.849}, {"member": "GeCl3(NEtMe) (Z = Cl)", "PBE0-D3(BJ)": 1.795}, {"member": "Ge(NEtMe)4 (Z = NEtMe, ethylmethylamido)", "PBE0-D3(BJ)": 1.824}]}]}